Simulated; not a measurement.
{"formula": "MgAl2O4", "space_group": "Pnma", "property": "point defect", "of": {"defect": "Si on Al's site", "site": ["Al", "4c", 0.0868, 0.25, 0.8967]}, "method": {"name": "r²SCAN supercell at one k-point, searched from several starting structures in PBEsol, relaxed in VASP, given its energies by single points in our DFT code, corrected for its size, and set against HSE06's band edges", "program": "VASP 6.6.1 for the supercells' structures, with our DFT code for their energies, our DFT code for the band edges and the permittivity, and pydefect 0.10.1 for the correction", "known_error": "Twenty donors' levels were 0.15 eV from measured ones on average, but the seven deeper than 0.1 eV were 0.4 off and the worst 1.4; formation energies were 0.5 eV off for Schottky and Frenkel pairs, nearly all in halides, and a like calculation of neutral oxygen vacancies was 0.8 eV off. All those tests but the oxygen vacancies' had VASP's energies for the supercells, and not our DFT code's. The cells weren't relaxed again in our DFT code, which would usually change the energies only slightly."}, "notes": ["Charges from +1 to −1 were calculated, in a supercell of 112 atoms whose images lie 10.3 Å apart. There, at one mean-value k-point, away from Γ, VASP relaxed twelve defect structures with PBEsol, and then, with r²SCAN, the best at each charge that the defect held. A relaxation stops, often at its first step in the second functional, once it is predicted to gain under 4 meV more in the first or 8 meV in the second, and that gain is counted. One that runs out of steps may have up to 50 meV left. The size correction (after Kumagai and Oba) uses a static permittivity of 12 to 20 by axis. Of two sites it is on the one that is lowest at a charge of +1, by 0.15 eV in PBEsol. Its other charges were started only there, and on another site its levels may differ.", "The remaining notes are on the crystal's structure and ground state.", "The measured crystal that matches it was made under high pressure, and may be only metastable at normal pressure.", "A real form can lie above another if it is made at high pressure or temperature. DFT can also misrank two forms, as r²SCAN puts rutile above anatase, and hcp Co above bcc.", "The gap in r²SCAN is typically 20 to 30% too narrow, by our tests."], "caution": "Some of these results are doubtful; see the notes after them.", "values": {"host_band_gap_eV": 7.13, "stable_charges": null, "transition_levels": [{"charges": "+1/0", "above_valence_band_eV": null, "below_conduction_band_eV": null}, {"charges": "0/-1", "above_valence_band_eV": null, "below_conduction_band_eV": null}], "formation_energy_with_fermi_level_at_valence_band_top_eV": {"+1": -3.18, "0": null, "-1": 9.91}, "formation_energy_with_fermi_level_in_mid_gap_eV": 0.39, "growth_for_these_energies": {"favours_the_defect": "most", "chemical_potentials_from_elements_at_0_K_eV": {"Si": 0.0, "Al": -1.03}, "in_equilibrium_with": ["the phases into which the crystal would decompose, in its place", "elemental Si", "solid MgO from the Materials Project", "solid Mg₃Al₁₄O₂₄ from the Materials Project", "solid Mg₂SiO₄ from the Materials Project"]}, "unpaired_electrons": {"+1": 0, "0": 1, "-1": 0}}, "structure": {"cell": {"a": 8.661, "b": 2.784, "c": 9.932}, "sites": [["Mg", "4c", 0.2451, 0.25, 0.1524], ["Al", "4c", 0.0585, 0.25, 0.3834], ["Al", "4c", 0.0868, 0.25, 0.8967], ["O", "4c", 0.0883, 0.25, 0.5706], ["O", "4c", 0.2992, 0.25, 0.8315], ["O", "4c", 0.3799, 0.25, 0.5292], ["O", "4c", 0.4638, 0.25, 0.2838]], "relaxed_in": "r²SCAN", "starting_structure": "a measured one from the Crystallography Open Database"}, "ground_state": {"method": "r²SCAN", "program": "our DFT code", "energy_above_hull_meV_per_atom": 90, "magnetic_order": "none"}, "notes_on_the_results": {"notes": ["Aligned by the mean electrostatic potential, HSE06's valence-band top lies 0.88 eV below r²SCAN's, and its conduction-band bottom 0.03 eV above r²SCAN's, whose gap is 6.23 eV with the supercell's settings. Unless it is said below, a deep level stays put while those edges move, so its depth changes by that edge's shift.", "The formation energies and levels are from single points in our DFT code with r²SCAN, at the same k-point, on the structures that VASP relaxed: the perfect cell's and the defect's at charges of +1, 0 and −1, and also as the trapped electron distorts it. The elements' energies are our DFT code's too, as the chemical potentials are. The structures, the spins, the orbitals that decide which states count and the relaxation that follows a capture are VASP's. So are r²SCAN's own gap and band edges above.", "The charges' crossing (+1/−1) lies 6.54 eV above the valence-band top.", "At a charge of +1, it has 6 O at 1.76 to 1.87 Å, where Al had 6 O at 1.84 to 1.95 Å. At a charge of −1, it has 3 O at 1.74 to 1.89 Å, where Al had 6 O at 1.84 to 1.95 Å (of which 3 O are now 2.37 to 2.45 Å away). At a charge of 0 the defect has the localised electron. 40% of its orbital is on one Si, with 44% in all on three O nearby. The Si's 6 bonds to O, of 1.76 to 1.87 Å, change by between −0.06 and +0.41 Å.", "These energies put the crystal 49 meV per atom above its competing phases of other formulas, so it is taken as level with them, which narrows the chemical potentials' range or fixes them.", "The following capture's numbers are only for information, and aren't settled, since the energy of one of its two charges isn't. At a charge of 0 the defect can capture a hole from the valence-band top, which frees 6.03 eV. The atoms then move, by 3.6 amu^½ Å in mass-weighted distance, and give 3.08 eV to phonons, so the emission peaks at 2.96 eV. Of that relaxation, 0.51 eV is the correction for the cell's size, mostly for the ions' polarisation beyond it. The motion and its forces are only those within the cell. By the forces that set off that motion, the phonons' mean energy is 57 meV, and so the Huang–Rhys factor is 54. That makes the band 0.99 eV wide at half its height in the cold, and 1.10 eV at 300 K. The two states' parabolas cross 0.71 eV up, which is the classical barrier to capture without light. Any error in HSE06's gap passes into these energies.", "At a charge of 0 the electron is loosely trapped. In our tests such ones came out up to 1.1 eV deeper than in HSE06, so that charge's energy and levels aren't settled.", "These numbers aren't settled, and are only for information. The charges that came out stable are +1, 0 and −1. With the Fermi level at the valence-band top, the formation energy came out at 2.86 eV at a charge of 0. A localised carrier's energy is from an orbital of the distorted cell without it, and moves with its band edge from r²SCAN to HSE06. Counted from the valence-band top, the runs put the level (+1/0) at 6.04 eV and the level (0/−1) at 7.05 eV.", "O₂ is taken as no richer than at 1000 K and 1 bar, and all else is at 0 K. With the Fermi level less than 3.18 eV above the valence-band top its energy is below zero, so it would form until it had pushed the Fermi level back.", "Only the nearest neighbours are listed, so longer bonds may be left out. HSE06 often makes so wide a gap too narrow, by a few tenths of an eV or, in the widest, by over 2 eV, so levels may lie further from one edge or both than is given, and one just inside the true gap may be missed. The edges' error also passes into the formation energies of charged states, and of those with a shallow or localised carrier.", "The remaining notes are on the crystal's structure and ground state.", "The crystal lies 90 meV per atom above another structure of this formula, a measured one (COD 9005807) in space group Fd-3m."]}, "run_times": {"this_property": ["Our DFT code, r²SCAN single point, 6 runs: from 9 s (28 atoms, 40 k-points) to 54 s (112 atoms, 1 k-point, spin-polarised) on 4 vCPUs, summing to 3.0 min.", "Our DFT code, HSE06 single point (28 atoms, 24 k-points): 32 s on 16 vCPUs (AMD EPYC).", "Our DFT code, r²SCAN single point with band energies, 2 runs (28 atoms, 108 k-points): 18 s (bands at 14 k-points) and 39 s (bands at 4 k-points) on 4 vCPUs (Intel Xeon).", "Our DFT code, r²SCAN DFPT Γ-point phonons, permittivity and Born charges with their ground state (28 atoms, 40 k-points, further k-points of its own for the field's response): 45 s on 16 vCPUs (AMD EPYC).", "pydefect, finite-size charge corrections, 16 runs: 2 to 6 s each on 4 vCPUs, summing to 38 s.", "Its runs, timed or not, include those on the perfect crystal, and any on an element, but not those behind its hull of competing phases."]}}